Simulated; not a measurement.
{"formula": "Li3Tl(NO3)4", "space_group": "R32", "property": "spin–orbit splittings at the band edges", "method": {"name": "r²SCAN with spin–orbit coupling", "program": "dft", "known_error": "In our tests on 11 semiconductors with no atom heavier than tellurium, r²SCAN's split-off energies were typically 5% under the measured ones (in Carrier and Wei, arXiv:cond-mat/0403409), while its gaps are usually too narrow, and its spin splittings have had only one test against measurement (Sakano et al., arXiv:1205.3005)."}, "notes": ["The bands, and so the gap, were made self-consistent with spin–orbit coupling, with no atom moved.", "Coordinates of k are in the reciprocal axes of the conventional cell.", "The remaining notes are on the crystal's structure and ground state.", "The gap in r²SCAN is typically 20 to 30% too narrow, by our tests."], "values": {"r²SCAN_gap_without_the_coupling_eV": 3.42, "r²SCAN_gap_with_the_coupling_eV": 3.37, "valence_top_at": "near k = (0, 1, 0.12)", "conduction_bottom_at": "near k = (0, 0, 0.13)", "valence_spin_splitting_meV": 1, "conduction_spin_splitting_meV": 20, "conduction_spin_splitting_coefficient_α_eV_Å": 0.1}, "structure": {"cell": {"a": 9.782, "c": 8.291}, "sites": [["Li", "9d", 0.538, 0, 0], ["Tl", "3a", 0, 0, 0], ["N", "3b", 0, 0, 0.5], ["N", "9e", 0.4577, 0, 0.5], ["O", "9e", 0.5866, 0, 0.5], ["O", "9e", 0.8718, 0, 0.5], ["O", "18f", 0.0004, 0.2113, 0.7937]], "relaxed_in": "r²SCAN", "starting_structure": "a calculated one from the Alexandria database"}, "ground_state": {"method": "r²SCAN", "program": "dft", "energy_above_hull_meV_per_atom": 38, "magnetic_order": "none"}, "notes_on_the_results": {"notes": ["Without the coupling, neither edge is a threefold level that lies clear of the other bands, so no split-off energy is given.", "Spins at the valence edge: the band's two branches lie within 1 meV of each other. The edge is a valley away from the k-points at which time reversal makes them meet, so it has no linear coefficient.", "Spins at the conduction edge: the band's two branches lie 20 meV apart. The edge lies 0.095 Å⁻¹ from Γ, where time reversal makes them meet, and 4.2 meV lower than the band there. Near Γ they part by 2αk, with a linear coefficient α of 0.10 eV Å along [0 0 1] and next to nothing across it. The spins point towards the point or away from it, in a radial pattern. Their component along any one axis makes up at most 86% of their squared length, with each direction of k weighted by its splitting squared. Rashba's pattern makes up 0% of the spins' squared length, with the same weights."]}, "run_times": {"this_property": ["r²SCAN+SOC single point with band energies (20 atoms, 54 k-points, with a search for the band edges over many further k-points): 35 s on 16 vCPUs (Intel Xeon)."]}}